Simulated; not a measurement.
{"formula": "Hf2FeRh", "space_group": "P4/mmm", "property": "Bader charges", "method": {"name": "r²SCAN, with Bader's analysis of the density", "program": "our DFT code", "known_error": "In our tests on over 100 crystals, our DFT code's and VASP's mean charges of an element differed by 0.01 e in the median, and by about 0.3 e at most, in perchlorates, where our DFT code's match a calculation with all the electrons."}, "notes": ["A Bader charge is not an oxidation state: in a salt it's usually smaller, and in an alloy it also counts how the atoms share the space.", "Our own script averages the atoms' charges, and gives any maximum of the density on a bond between two like atoms of a non-metal or metalloid to those atoms.", "Electrons between the atoms, as in an electride, count as an atom's unless the density has a maximum there.", "The values leave out spin–orbit coupling.", "The remaining notes are on the crystal's structure and ground state.", "r²SCAN puts the magnetic metals Cr, Fe and Co too low in energy beside many of their compounds, so one that has been made can seem unstable, most of all where that element is among its competing phases.", "r²SCAN can give a metal moments that are too large, or that the real one lacks, and can choose the wrong order."], "caution": "The crystal's structure or ground state is in some doubt; see the notes after the results.", "values": {"mean_charges_e": {"Hf": 1.42, "Fe": -1.25, "Rh": -1.59}, "mean_basin_volumes_Å3": {"Hf": 13.8, "Fe": 17.2, "Rh": 21.1}}, "structure": {"cell": {"a": 3.195, "c": 6.44}, "sites": [["Hf", "2g", 0, 0, 0.2395], ["Fe", "1c", 0.5, 0.5, 0], ["Rh", "1d", 0.5, 0.5, 0.5]], "relaxed_in": "r²SCAN", "starting_structure": "a calculated one from the Alexandria database"}, "ground_state": {"method": "r²SCAN", "program": "our DFT code", "energy_above_hull_meV_per_atom": 14, "magnetic_order": "ferromagnetic"}, "notes_on_the_results": {"notes": ["The remaining notes are on the crystal's structure and ground state.", "Learned potentials relaxed some other structures of this formula and put them higher, and DFT didn't calculate them, so one may still be lower."]}, "run_times": {"this_property": ["Our DFT code, r²SCAN single point with Bader charges (4 atoms, 3,600 k-points, spin-polarised): 1.7 min on 4 vCPUs (AMD EPYC)."]}}